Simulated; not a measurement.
{"formula": "PbBAsS4", "space_group": "P2_1", "property": "effective masses", "method": {"name": "r²SCAN+rVV10 without spin–orbit coupling or phonons, as the bare bands' conductivity masses, averaged over each edge's carriers at 300 K", "program": "The DFT code and BoltzTraP2 26.3.1", "known_error": "Without spin–orbit coupling, masses in compounds of Tl, Pb, Bi, Po or At can be far off, and in our tests on two lead chalcogenides were about four times the measured ones or more."}, "notes": ["A carrier's mass is the harmonic mean over directions.", "The distance to the next band is the least at one k-point, among the states within 0.1 eV of the edge.", "Spin–orbit coupling on its heavy atoms can change the masses markedly.", "Coordinates of k are in the reciprocal axes of the conventional cell.", "The remaining notes are on the crystal's structure and ground state.", "The gap in r²SCAN+rVV10 is typically 20 to 30% too narrow, by our tests.", "With spin–orbit coupling a gap in r²SCAN+rVV10 is usually too narrow, so it needn't be nearer the real one than the gap without."], "values": {"electron_mass_mₑ": 0.55, "electron_masses_by_direction_mₑ": {"along b": 0.37, "at 7° from c": 0.58, "at 7° from the normal to the bc plane": 0.95}, "electron_density_of_states_mass_mₑ": 0.89, "effective_density_of_conduction_states_at_300_K_per_cm3": 2.1e+19, "conduction_bottom_at": "near k = (0.13, 0, −0.15)", "distance_to_the_next_conduction_band_eV": 0.1, "hole_mass_mₑ": 2.1, "hole_masses_by_direction_mₑ": {"at 8° from a": 1.2, "along b": 3.3, "at 8° from the normal to the ab plane": 3.4}, "hole_density_of_states_mass_mₑ": 4.8, "effective_density_of_valence_states_at_300_K_per_cm3": 2.6e+20, "valence_top_at": "near k = (0.38, 0.23, −0.03)", "distance_to_the_next_valence_band_eV": 0.0}, "structure": {"cell": {"a": 5.969, "b": 6.092, "c": 9.191, "beta": 108.73}, "sites": [["Pb", "2a", 0.2395, 0, 0.43], ["B", "2a", 0.3194, 0.4489, 0.8078], ["As", "2a", 0.2056, 0.9509, 0.8253], ["S", "2a", 0.056, 0.4448, 0.8598], ["S", "2a", 0.083, 0.4475, 0.4084], ["S", "2a", 0.4705, 0.2002, 0.7826], ["S", "2a", 0.4712, 0.6982, 0.7861]], "relaxed_in": "r²SCAN+rVV10", "starting_structure": "a guess, made by putting other elements into another crystal's structure, and relaxing or resizing it with learned potentials"}, "ground_state": {"method": "r²SCAN+rVV10", "program": "dft", "energy_above_hull_meV_per_atom": 12, "magnetic_order": "none"}, "run_times": {"this_property": ["r²SCAN+rVV10 single point with band energies, 6 runs (14 atoms, 30 k-points): from 13 s (bands at 63 k-points) to 32 s (bands at 320 k-points) on 16 vCPUs (Intel Xeon), summing to 2.4 min.", "r²SCAN+rVV10 single point with band energies (14 atoms, 30 k-points, bands at 2 k-points): 8 s on 4 vCPUs (Intel Xeon).", "BoltzTraP2, band interpolation and Boltzmann transport (14 atoms, 6 bands, 720 irreducible k-points): 27 s on 4 vCPUs (Intel Xeon).", "Together these used 40 vCPU-minutes."]}}